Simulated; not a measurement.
{"formula": "InGa7As8", "space_group": "F-43m", "property": "surface energy and band edges", "of": {"face": "(3 1 1)", "terminations": ["4 Ga, with 3 As at 0.40 Å beneath it as cut", "4 As, with InGa3 at 0.44 Å beneath it as cut"]}, "method": {"name": "r²SCAN on a slab", "program": "dft"}, "notes": ["The cut breaks 10.1 Ga–As (2.45 to 2.48 Å) and 0.9 In–As (2.57 Å) bonds per nm², for the two new faces together.", "The slab's two sides differ, so its energy and stress are their means, and any pair of numbers is in the order of the terminations.", "The slab is bare and stoichiometric. A learned potential (PET-OMat) chose its cut."], "caution": "Some of these results are doubtful; see the notes after them.", "values": {"mean_surface_energy_J_per_m2": null, "ionisation_energy_eV": null, "electron_affinity_eV": null}, "structure": {"cell": {"a": 11.448}, "sites": [["In", "4a", 0, 0, 0], ["Ga", "4b", 0.5, 0.5, 0.5], ["Ga", "24g", 0.0001, 0.25, 0.25], ["As", "16e", 0.1298, 0.1298, 0.1298], ["As", "16e", 0.625, 0.625, 0.625]], "relaxed_in": "r²SCAN", "starting_structure": "an ordered model of a disordered alloy, made by putting other elements into a structure from the Materials Project or the Crystallography Open Database and relaxing it with the learned potential PET-OMat", "slab": {"atoms": 80, "thickness_A": 17.3, "surface_cell": {"a": 8.09, "b": 14.02, "gamma": 106.8}}}, "ground_state": {"method": "r²SCAN", "program": "dft", "energy_above_hull_meV_per_atom": 14, "magnetic_order": "none"}, "notes_on_the_results": {"notes": ["As cut, the slab has an electric field inside, from a polar cut or from charge that passes between its sides, and it wasn't relaxed. Another termination of this face needn't have one. Such a field tilts a slab's levels, and makes its energy depend on its thickness. So its figures are unreliable, and none is given as a value.", "The remaining notes are on the crystal's structure and ground state.", "At its size, the gap in r²SCAN is typically 20 to 40% too narrow, by our tests, and can be under half the real one."], "on_the_method": {"known_error": "None applies, since it gives no value."}}, "run_times": {"this_property": ["The learned potential PET-OMat, first guess at the structure, which DFT may not use (16 atoms): 10 s on 4 vCPUs (AMD EPYC).", "The learned potential PET-OMat, screening and relaxations of candidate slabs, 4 runs (at most 128 atoms): from 40 s (1 face) to 3.7 min (7 faces) on 16 vCPUs, summing to 8.0 min.", "r²SCAN single point, 14 runs: from 21 s (32 atoms, 16 k-points, cell with vacuum) to 11 min (160 atoms, 16 k-points, cell with vacuum) on 16 vCPUs (AMD EPYC), summing to 35 min.", "r²SCAN single point, 7 runs: from 29 s (32 atoms, 4 k-points, cell with vacuum) to 3.1 min (16 atoms, 490 k-points) on 4 vCPUs (AMD EPYC), summing to 8.4 min.", "r²SCAN relaxation in a fixed cell, 4 runs (cell with vacuum): from 17 s (32 atoms, 9 k-points, 4 steps) to 1.9 min (80 atoms, 6 k-points, 5 steps) on 16 vCPUs (AMD EPYC), summing to 3.6 min.", "r²SCAN single point with band energies, 2 runs (cell with vacuum): 44 s (48 atoms, 16 k-points, bands at 11 k-points) and 3.8 min (80 atoms, 12 k-points, bands at 14 k-points) on 16 vCPUs (AMD EPYC).", "r²SCAN single point with band energies (16 atoms, 4×4×4 k-mesh, bands at 1 k-point): 16 s on 4 vCPUs (AMD EPYC).", "HSE06 single point (16 atoms, 4×4×4 k-mesh): 41 s on 16 vCPUs (AMD EPYC).", "HSE06 single point, 2 runs (4 k-points, cell with vacuum): 7.5 min (32 atoms) and 37 min (48 atoms) on 16 vCPUs (AMD EPYC).", "Together these used 26 vCPU-hours.", "These runs were for 5 cuts of its faces together."]}}